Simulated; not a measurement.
{"material": "amorphous SiO₂/largely crystalline HfO₂ with an oxide layer of 50% Ag and 50% Ge", "family": "dipole layers between amorphous silica and largely crystalline hafnia", "design": {"dopant": "Ag", "codopant": "Ge", "share": 50}, "added_cations_1e14_per_cm2": {"Ag": 3.63, "Ge": 3.63}, "method": "Learned potentials made this structure. NEP89 quenched the two films, and PET-MAD relaxed them, and then, with every mass set to 25 u, melted the middle of the stack at 5000 K, held it at 3200 K for 4.5 ps, cooled it to 1400 K in 9 ps and then to 100 K, and relaxed it. r²SCAN at 500 eV (PAW, Γ point, dipole correction) then relaxed it for up to 12 steps, towards 0.12 eV/Å. Atoms tagged 0 stayed where the potentials put them, and those tagged 2 moved as one body. The undoped stacks' and crystalline oxides' values were calculated beforehand in the DFT code, with the same PAW files. A threshold shift is the vacuum step of a blank, which is the same stack with a layer of HfO₂, less this stack's.", "check_against_measurements": "This method missed its check: for six elements, differences between mean shifts were 0.32 V off, where 0.25 was allowed and predicting no change gives 0.44. That supports a large change's direction, and not its size. The other quantities are unchecked. No measured shift was compared for Ag. No measured shift was compared for Ge.", "limits": "There is no silicon channel, gate metal or fixed charge, and the layer was put at the interface by hand. The potentials have no explicit long-range electrostatics. PET-MAD's energies favour large dipoles more than r²SCAN's do, so it probably exaggerates differences between layers. The slab's free faces can set its gap. The melt's height is fixed by an assumed volume for each oxide, which the added thickness mostly repeats.", "note": "This is one small glass. Its step scatters from glass to glass by 0.6 to 1.2 V, depending on the layer, so only the mean of many is a prediction. A state's shares are as the DFT code divides it among the atoms, and another division would give other shares.", "zero_of_the_shifts": "The blank only adds HfO₂ to HfO₂, which should shift nothing, yet its vacuum step lies 0.26 ± 0.05 V from that of the stack with no layer, for an unknown cause. So the zero of these shifts is unsure by about that much, and those from the blank were mostly more negative than the measured ones.", "threshold_shift_of_all_cells_V": {"mean": -0.768, "standard_error": 0.079, "cells": 123, "mean_from_the_stack_with_no_layer": -0.512}, "r2SCAN": {"vacuum_step_hafnia_less_silica_eV": -1.345, "slab_gap_eV": 2.843, "highest_filled_state_shares": {"O": 0.31, "Si": 0.01, "Hf": 0.0, "Ag": 0.67, "Ge": 0.01}, "lowest_empty_state_shares": {"O": 0.54, "Si": 0.04, "Hf": 0.06, "Ag": 0.22, "Ge": 0.14}, "threshold_shift_V": 0.318, "largest_force_left_eV_per_angstrom": 0.099, "dopants": {"Ag": {"effective_coordination_number": 2.78, "oxygen_bond_angstrom": 2.232, "share_of_its_oxygens_on_Si": 0.45, "share_of_its_oxygens_on_Hf": 0.55}, "Ge": {"effective_coordination_number": 4.38, "oxygen_bond_angstrom": 1.787, "share_of_its_oxygens_on_Si": 0.4, "share_of_its_oxygens_on_Hf": 0.4}}, "Si_O_Si_bridges": 43, "oxygens_on_one_Si": 10, "O_O_bonds": 0}, "structure_from_the_learned_potentials": {"cell_angstrom": [10.5, 10.5, 29.0], "elements": "O Si O Si O O O O O O Si O Si O O O O Si O Si O O O Si O O Si O O O O Si Si Si O O Si O Si O O O O O O O Si Si Si O Si O Si Si O Si O O O O Si O Si Si O O O O O O Si O O Hf O O O O O O O Hf O O Hf O O Hf Hf Hf Hf O O O O O Hf O O O O O Hf O Hf Hf Hf O Hf O Hf Hf O O O Hf O Hf Hf O O O O Hf O O O O O O Hf O O Hf O O Hf O O Hf Hf O O O Ag O Ge O O Ag O O O Ag O O Ag Ge Ge Ge O O", "tags": "100011000101101101011011100110011111000111001110001001111000010000000100112112122211122211122211212112212121122112112112212212222112221121122211111111111111111111", "positions_angstrom": [[1.116, 2.939, 10.614], [8.499, 0.38, 6.586], [6.005, 5.307, 8.179], [9.253, 5.872, 7.122], [7.44, 2.113, 12.176], [6.914, 3.802, 10.186], [2.183, 1.842, 8.367], [8.112, 10.235, 8.03], [0.698, 2.908, 6.447], [6.065, 9.131, 9.605], [9.8, 2.844, 7.294], [9.887, 6.327, 10.815], [1.004, 1.819, 9.465], [5.594, 0.103, 7.56], [3.674, 1.852, 11.258], [9.3, 0.484, 11.376], [1.512, 9.627, 8.036], [6.578, 8.581, 11.048], [10.091, 1.973, 8.63], [9.138, 7.411, 9.9], [4.354, 4.07, 9.886], [7.318, 10.379, 5.574], [6.997, 1.011, 9.871], [4.053, 3.374, 11.332], [7.071, 9.896, 11.914], [7.854, 5.862, 6.289], [1.434, 7.113, 6.272], [1.464, 6.764, 12.229], [2.558, 8.255, 10.1], [1.994, 0.681, 6.007], [9.397, 4.352, 7.66], [10.207, 0.074, 16.22], [10.472, 9.985, 10.886], [1.422, 3.445, 12.11], [8.648, 10.133, 16.227], [3.211, 8.463, 12.813], [5.011, 2.874, 6.372], [5.503, 6.865, 6.071], [4.252, 7.87, 6.079], [7.731, 7.544, 10.65], [0.764, 9.34, 16.142], [1.06, 0.407, 10.192], [9.069, 6.907, 8.385], [4.816, 9.271, 5.363], [9.862, 8.851, 9.908], [5.59, 7.772, 12.001], [6.879, 3.602, 11.812], [2.5, 8.381, 8.428], [2.096, 2.129, 6.763], [8.59, 2.023, 6.564], [2.086, 8.185, 11.703], [5.71, 4.23, 5.79], [5.738, 3.947, 9.055], [0.024, 6.048, 12.252], [7.669, 4.747, 12.618], [7.71, 0.778, 11.315], [2.863, 4.231, 12.109], [1.685, 7.072, 7.892], [0.053, 6.23, 6.154], [9.991, 10.393, 6.28], [1.025, 9.971, 6.506], [5.338, 3.71, 12.303], [6.66, 10.376, 8.742], [6.28, 5.552, 6.578], [3.852, 8.416, 7.546], [5.303, 1.534, 5.49], [3.381, 3.003, 6.338], [5.571, 2.79, 7.916], [1.128, 8.597, 5.677], [0.235, 4.482, 12.402], [5.718, 0.02, 5.937], [2.946, 6.941, 5.586], [0.043, 0.582, 17.738], [7.78, 8.789, 17.563], [6.388, 9.234, 21.817], [5.083, 9.805, 14.206], [9.779, 8.431, 18.114], [6.385, 3.988, 21.818], [4.768, 2.587, 19.42], [8.138, 3.661, 23.629], [8.138, 8.913, 23.63], [4.636, 5.102, 22.112], [0.833, 9.203, 12.01], [8.147, 5.256, 19.9], [10.079, 1.425, 19.531], [9.886, 9.236, 21.813], [1.144, 1.219, 23.577], [8.136, 10.35, 22.104], [1.11, 4.06, 18.185], [2.993, 1.549, 19.427], [8.216, 4.362, 18.043], [9.89, 1.261, 21.622], [4.638, 1.219, 23.576], [2.884, 3.989, 21.819], [6.311, 10.247, 18.016], [1.086, 7.871, 19.757], [4.638, 10.349, 22.104], [8.248, 0.481, 19.908], [1.135, 3.659, 23.637], [9.568, 6.315, 13.615], [6.428, 5.397, 17.955], [6.387, 6.512, 21.627], [2.886, 7.765, 23.208], [1.392, 2.512, 13.43], [2.886, 2.512, 23.204], [4.418, 4.218, 18.069], [9.887, 2.515, 23.205], [4.57, 5.301, 19.885], [1.218, 9.288, 18.241], [1.132, 8.912, 23.631], [1.137, 5.1, 22.111], [9.823, 6.835, 19.47], [5.178, 6.951, 14.639], [2.889, 1.266, 21.616], [9.722, 3.061, 18.402], [2.76, 6.711, 19.534], [4.632, 3.659, 23.632], [6.193, 6.68, 19.534], [4.488, 9.243, 18.399], [9.89, 3.984, 21.818], [8.13, 1.222, 23.574], [1.068, 5.357, 19.953], [1.143, 6.472, 23.58], [1.136, 10.352, 22.103], [1.122, 0.055, 19.957], [2.891, 6.515, 21.624], [2.885, 9.24, 21.822], [9.886, 6.511, 21.627], [8.139, 6.471, 23.582], [7.514, 5.039, 15.61], [6.404, 1.272, 19.414], [6.385, 1.262, 21.618], [4.638, 8.909, 23.63], [6.388, 7.763, 23.209], [4.636, 0.094, 19.981], [7.107, 2.724, 18.279], [9.887, 7.768, 23.206], [9.931, 5.579, 17.891], [7.846, 7.801, 19.41], [6.385, 2.514, 23.202], [8.139, 5.101, 22.109], [4.637, 6.469, 23.586], [2.752, 5.387, 18.026], [4.559, 7.892, 19.9], [7.045, 10.191, 14.839], [0.981, 3.768, 16.136], [0.37, 2.821, 14.849], [2.888, 2.911, 17.844], [4.849, 4.998, 16.21], [3.861, 4.84, 14.222], [1.268, 2.63, 19.722], [2.95, 0.082, 18.031], [5.722, 7.727, 17.622], [4.282, 0.668, 12.816], [9.271, 3.426, 14.47], [10.464, 1.162, 15.106], [10.239, 7.712, 15.176], [4.816, 8.241, 13.518], [6.138, 6.335, 16.141], [8.485, 4.926, 14.154], [7.582, 7.491, 16.084], [2.846, 8.073, 17.957]]}, "structure_after_r2SCAN": {"cell_angstrom": [10.5, 10.5, 29.0], "elements": "O Si O Si O O O O O O Si O Si O O O O Si O Si O O O Si O O Si O O O O Si Si Si O O Si O Si O O O O O O O Si Si Si O Si O Si Si O Si O O O O Si O Si Si O O O O O O Si O O Hf O O O O O O O Hf O O Hf O O Hf Hf Hf Hf O O O O O Hf O O O O O Hf O Hf Hf Hf O Hf O Hf Hf O O O Hf O Hf Hf O O O O Hf O O O O O O Hf O O Hf O O Hf O O Hf Hf O O O Ag O Ge O O Ag O O O Ag O O Ag Ge Ge Ge O O", "tags": "100011000101101101011011100110011111000111001110001001111000010000000100112112122211122211122211212112212121122112112112212212222112221121122211111111111111111111", "positions_angstrom": [[1.113, 3.064, 10.451], [8.499, 0.38, 6.586], [6.005, 5.307, 8.179], [9.253, 5.872, 7.122], [7.402, 2.077, 12.176], [6.923, 3.758, 10.152], [2.183, 1.842, 8.367], [8.112, 10.235, 8.03], [0.698, 2.908, 6.447], [6.094, 9.102, 9.572], [9.8, 2.844, 7.294], [9.968, 6.377, 10.793], [1.003, 1.828, 9.443], [5.594, 0.103, 7.56], [3.595, 1.89, 11.219], [9.28, 0.493, 11.366], [1.512, 9.627, 8.036], [6.585, 8.551, 11.017], [10.091, 1.973, 8.63], [9.158, 7.427, 9.893], [4.353, 4.091, 9.862], [7.318, 10.379, 5.574], [6.964, 1.004, 9.874], [4.055, 3.388, 11.296], [7.062, 9.866, 11.893], [7.854, 5.862, 6.289], [1.434, 7.113, 6.272], [1.51, 6.756, 12.252], [2.546, 8.258, 10.086], [1.994, 0.681, 6.007], [9.397, 4.352, 7.66], [10.232, -0.131, 15.803], [10.452, 9.998, 10.865], [1.454, 3.463, 11.958], [8.669, 9.956, 15.807], [3.182, 8.553, 12.75], [5.011, 2.874, 6.372], [5.503, 6.865, 6.071], [4.252, 7.87, 6.079], [7.755, 7.52, 10.663], [0.782, 9.142, 15.783], [1.057, 0.453, 10.234], [9.069, 6.907, 8.385], [4.816, 9.271, 5.363], [9.833, 8.894, 9.859], [5.542, 7.772, 11.928], [6.872, 3.565, 11.772], [2.5, 8.381, 8.428], [2.096, 2.129, 6.763], [8.59, 2.023, 6.564], [2.057, 8.189, 11.679], [5.71, 4.23, 5.79], [5.738, 3.947, 9.055], [0.067, 6.047, 12.238], [7.679, 4.732, 12.518], [7.691, 0.756, 11.307], [2.866, 4.287, 12.016], [1.685, 7.072, 7.892], [0.053, 6.23, 6.154], [9.991, 10.393, 6.28], [1.025, 9.971, 6.506], [5.338, 3.677, 12.262], [6.66, 10.376, 8.742], [6.28, 5.552, 6.578], [3.852, 8.416, 7.546], [5.303, 1.534, 5.49], [3.381, 3.003, 6.338], [5.571, 2.79, 7.916], [1.128, 8.597, 5.677], [0.273, 4.472, 12.351], [5.718, 0.02, 5.937], [2.946, 6.941, 5.586], [0.022, 0.466, 17.309], [7.744, 8.704, 17.151], [6.344, 9.134, 21.398], [4.994, 9.787, 14.204], [9.732, 8.342, 17.749], [6.341, 3.887, 21.399], [4.708, 2.469, 19.074], [8.094, 3.561, 23.21], [8.093, 8.813, 23.211], [4.591, 5.002, 21.692], [0.774, 9.163, 11.973], [8.151, 5.175, 19.48], [10.029, 1.311, 19.094], [9.842, 9.136, 21.394], [1.1, 1.119, 23.157], [8.092, 10.25, 21.684], [1.09, 3.938, 17.806], [2.931, 1.425, 19.025], [8.163, 4.259, 17.578], [9.845, 1.161, 21.203], [4.594, 1.119, 23.157], [2.84, 3.888, 21.4], [6.262, 10.163, 17.588], [1.053, 7.755, 19.35], [4.594, 10.249, 21.685], [8.196, 0.396, 19.476], [1.09, 3.559, 23.218], [9.597, 6.236, 13.581], [6.381, 5.332, 17.627], [6.343, 6.412, 21.208], [2.842, 7.665, 22.789], [1.422, 2.397, 13.158], [2.842, 2.412, 22.784], [4.413, 4.074, 17.727], [9.843, 2.415, 22.785], [4.534, 5.209, 19.498], [1.2, 9.174, 17.846], [1.088, 8.812, 23.212], [1.092, 5.0, 21.692], [9.772, 6.728, 19.079], [5.073, 6.892, 14.478], [2.845, 1.165, 21.197], [9.653, 2.965, 17.995], [2.729, 6.604, 19.114], [4.588, 3.559, 23.213], [6.151, 6.624, 19.161], [4.442, 9.15, 17.967], [9.846, 3.884, 21.398], [8.085, 1.122, 23.155], [1.016, 5.251, 19.538], [1.099, 6.372, 23.161], [1.091, 10.252, 21.684], [1.086, -0.041, 19.546], [2.847, 6.415, 21.205], [2.841, 9.14, 21.402], [9.842, 6.411, 21.208], [8.094, 6.371, 23.163], [7.593, 4.861, 15.471], [6.351, 1.173, 18.993], [6.341, 1.162, 21.199], [4.594, 8.809, 23.211], [6.343, 7.663, 22.789], [4.596, -0.014, 19.559], [6.983, 2.668, 17.859], [9.843, 7.667, 22.787], [9.915, 5.506, 17.445], [7.798, 7.73, 19.015], [6.34, 2.414, 22.782], [8.094, 5.001, 21.69], [4.593, 6.369, 23.167], [2.738, 5.258, 17.629], [4.508, 7.813, 19.494], [7.007, 10.307, 14.546], [0.955, 3.652, 15.771], [0.348, 2.635, 14.536], [2.858, 2.788, 17.47], [4.884, 4.823, 15.877], [3.647, 4.848, 14.094], [1.206, 2.516, 19.316], [2.909, -0.023, 17.615], [5.672, 7.634, 17.228], [4.13, 0.67, 12.804], [9.225, 3.212, 14.228], [10.512, 0.946, 14.681], [10.414, 7.014, 15.625], [4.768, 8.253, 13.44], [6.094, 6.236, 15.876], [8.565, 4.802, 14.012], [7.568, 7.33, 15.756], [2.817, 7.951, 17.543]]}, "run_times": ["melt and quench of 2 cells with the learned potential PET-MAD, 64 runs (162 atoms): 2,078 to 6,622 s each on 4 vCPUs (AMD EPYC, Intel Xeon).", "r²SCAN relaxation, 127 runs (162 atoms): 109 to 910 s each on 16 vCPUs (AMD EPYC, Intel Xeon).", "HSE06 single point, 3 runs (162 atoms): 580 to 706 s each on 16 vCPUs (AMD EPYC)."]}